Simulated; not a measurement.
{"formula": "Mg4IrPtGe2", "space_group": "P-6m2", "property": "relaxed structure and formation energy", "method": {"name": "r²SCAN", "program": "dft", "known_error": "On alloys and other crystals with few anions or none in our tests, it missed measured formation enthalpies by 0.05 eV per atom and volumes by 1.5% on average. Its competing phases and elements may have used one too. Put on one zero, their energies agreed within 0.13 meV per atom in nine of ten, but about one magnetic run in fifty ended in another state."}, "notes": ["A learned potential took the relaxation's first steps, and DFT finished it. No distortion of lower symmetry was looked for, except any that an order of spins or orbitals brings, so the crystal may be unstable against one.", "The values with spin–orbit coupling rest on a further run, with no atom moved. All the others leave it out.", "The hull is built from a list of measured and predicted phases of these elements, in the same method. Most of those were relaxed by a learned potential and then loosely by DFT, which in a few left the potential's cell as it was.", "In our tests the cohesive energies of 22 transition metals missed by 0.4 eV per atom on average, and a compound carries its elements' errors in proportion.", "The states at the Fermi level are averaged over about 0.1 eV.", "A label such as Mg1 counts that element's sites, in the structure's order.", "The formation energy is relative to hcp Mg, fcc Ir, fcc Pt and diamond Ge.", "Our list of phases has no other structure of this formula, so none was compared."], "values": {"formation_energy_eV_per_atom": -0.584, "energy_above_hull_meV_per_atom": 0, "cohesive_energy_eV_per_atom": 4.01, "band_gap_eV": 0.0, "states_at_fermi_level_per_eV_per_atom": 0.16, "unenhanced_sommerfeld_coefficient_mJ_per_K2_per_mol_of_atoms": 0.38, "density_g_per_cm3": 7.51, "volume_Å3_per_atom": 17.41, "magnetic_order": "none", "formation_energy_with_spin_orbit_eV_per_atom": -0.577, "band_gap_with_spin_orbit_eV": 0.0, "states_at_fermi_level_with_spin_orbit_per_eV_per_atom": 0.16, "dimensions_of_bonding": 3, "is_polar": false, "nearest_neighbours_Å": {"Ir–Ge": 2.5, "Pt–Ge": 2.5, "Mg–Mg": 2.8, "Mg–Ir": 2.83}, "neighbours": {"Mg1": "1 Ir at 2.83 Å, 4 Mg (3 at 2.88 and 1 at 2.93 Å), 3 Pt at 2.90 Å and 3 Ge at 2.90 Å", "Mg2": "4 Mg (1 at 2.80 and 3 at 2.88 Å), 3 Ge at 2.86 Å, 3 Ir at 2.86 Å and 1 Pt at 2.90 Å", "Ir": "3 Ge at 2.50 Å and 8 Mg (2 at 2.83 and 6 at 2.86 Å)", "Pt": "3 Ge at 2.50 Å and 8 Mg at 2.90 Å", "Ge1": "3 Ir at 2.50 Å and 6 Mg at 2.86 Å", "Ge2": "3 Pt at 2.50 Å and 6 Mg at 2.90 Å"}, "lowest_mixture_of_other_formulas": [{"formula": "Mg2IrGe", "space_group": "P6_3/mmc", "share_of_atoms": 0.5, "formation_energy_eV_per_atom": -0.527, "structure_is_from": "OQMD"}, {"formula": "Mg3Pt2Ge2", "space_group": "Pbcm", "share_of_atoms": 0.328, "formation_energy_eV_per_atom": -0.648, "structure_is_by_analogy": true}, {"formula": "Mg2Ge", "space_group": "Fm-3m", "share_of_atoms": 0.094, "formation_energy_eV_per_atom": -0.351, "structure_is_from": "the Materials Project"}, {"formula": "Mg3Pt2", "space_group": "C2/c", "share_of_atoms": 0.078, "formation_energy_eV_per_atom": -0.82, "structure_is_from": "our own calculations"}], "energy_above_that_mixture_meV_per_atom": -11}, "structure": {"cell": {"a": 4.324, "c": 8.602}, "sites": [["Mg", "2g", 0, 0, 0.3294], ["Mg", "2h", "1/3", "2/3", 0.1628], ["Ir", "1a", 0, 0, 0], ["Pt", "1d", "1/3", "2/3", 0.5], ["Ge", "1e", "2/3", "1/3", 0], ["Ge", "1f", "2/3", "1/3", 0.5]], "relaxed_in": "r²SCAN", "before_relaxation": {"source": "a calculated one from the Open Quantum Materials Database", "space_group": "P-6m2", "cell": {"a": 4.364, "c": 8.62}, "sites": [["Mg", "2g", 0, 0, 0.3292], ["Mg", "2h", "1/3", "2/3", 0.1645], ["Ir", "1a", 0, 0, 0], ["Pt", "1d", "1/3", "2/3", 0.5], ["Ge", "1e", "2/3", "1/3", 0], ["Ge", "1f", "2/3", "1/3", 0.5]]}}, "notes_on_the_results": {"notes": ["No moments survive from a start with parallel spins."]}, "run_times": {"relaxation_and_ground_state": ["The learned potential PET-MAD, first guess at the structure, which DFT may not use (8 atoms): 11 s on 4 vCPUs (AMD EPYC).", "r²SCAN single point, 4 runs (8 atoms): from 7 s (256 k-points, light settings) to 15 s (256 k-points, spin-polarised, light settings) on 4 vCPUs (AMD EPYC), summing to 46 s.", "r²SCAN relaxation (8 atoms, 405 k-points, 6 steps): 15 s on 4 vCPUs (AMD EPYC).", "r²SCAN relaxation (8 atoms, 864 k-points, 3 steps): 12 s on 16 vCPUs (AMD EPYC).", "r²SCAN single point with band energies (8 atoms, 405 k-points, bands at 147 k-points): 30 s on 4 vCPUs (AMD EPYC).", "r²SCAN single point with density of states (8 atoms, 196 k-points, 1,568-point k-mesh for the density of states): 21 s on 4 vCPUs (AMD EPYC).", "r²SCAN+SOC single point with density of states (8 atoms, 196 k-points, 1,568-point k-mesh for the density of states): 25 s on 16 vCPUs (AMD EPYC).", "Together these used 18 vCPU-minutes."]}}